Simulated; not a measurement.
{"material": "amorphous SiO₂/largely crystalline HfO₂ with an oxide layer of 75% Ba and 25% Gd", "family": "dipole layers between amorphous silica and largely crystalline hafnia", "design": {"dopant": "Gd", "codopant": "Ba", "share": 75}, "added_cations_1e14_per_cm2": {"Ba": 5.44, "Gd": 1.81}, "method": "Learned potentials made this structure. NEP89 quenched the two films, and PET-MAD relaxed them, and then, with every mass set to 25 u, melted the middle of the stack at 5000 K, held it at 3200 K for 4.5 ps, cooled it to 1400 K in 9 ps and then to 100 K, and relaxed it. r²SCAN in VASP at 420 eV (PAW, Γ point, dipole correction) then relaxed it for up to 12 steps, towards 0.12 eV/Å. Atoms tagged 0 stayed where the potentials put them, and those tagged 2 moved as one body. A threshold shift is the vacuum step of a blank, which is the same stack with a layer of HfO₂, less this stack's. The learned potential is poor for open 4f shells, so it melted Y in place of Gd, and only the DFT relaxation tells the two apart. There Gd is trivalent, with its 4f electrons held in the core, so their levels are left out of the gap. Our DFT code has no PAW file of Eu, Gd or Yb with 4f in the core, so VASP calculated these cells. The undoped ones are our DFT code's.", "check_against_measurements": "This method missed its check: for six elements, differences between mean shifts were 0.32 V off, where 0.25 was allowed and predicting no change gives 0.44. That supports a large change's direction, and not its size. The other quantities are unchecked. No measured shift was compared for Ba. Measured with Gd alone, in other stacks: about −0.35 V from a cap of unknown dose, though +0.11 V without the gate's silicon overlayer (Caraveo-Frescas et al., Applied Physics Letters, 2012).", "limits": "There is no silicon channel, gate metal or fixed charge, and the layer was put at the interface by hand. The potentials have no explicit long-range electrostatics. PET-MAD's energies favour large dipoles more than r²SCAN's do, so it probably exaggerates differences between layers. The slab's free faces can set its gap. The melt's height is fixed by an assumed volume for each oxide, which the added thickness mostly repeats.", "note": "This is one small glass. Its step scatters from glass to glass by 0.6 to 1.2 V, depending on the layer, so only the mean of many is a prediction. A state's shares are of its weight inside VASP's PAW spheres, and another division would give other shares.", "zero_of_the_shifts": "The blank only adds HfO₂ to HfO₂, which should shift nothing, yet its vacuum step lies 0.26 ± 0.05 V from that of the stack with no layer, for an unknown cause. So the zero of these shifts is unsure by about that much, and those from the blank were mostly more negative than the measured ones.", "threshold_shift_of_all_cells_V": {"mean": -1.005, "standard_error": 0.079, "cells": 126, "mean_from_the_stack_with_no_layer": -0.74}, "r2SCAN": {"vacuum_step_hafnia_less_silica_eV": -0.597, "slab_gap_eV": 4.296, "highest_filled_state_shares": {"Si": 0.0, "O": 0.9, "Hf": 0.06, "Ba": 0.01, "Gd": 0.03}, "lowest_empty_state_shares": {"Si": 0.0, "O": 0.14, "Hf": 0.85, "Ba": 0.0, "Gd": 0.0}, "threshold_shift_V": -1.495, "largest_force_left_eV_per_angstrom": 0.685, "dopants": {"Ba": {"effective_coordination_number": 4.91, "oxygen_bond_angstrom": 2.674, "share_of_its_oxygens_on_Si": 0.5, "share_of_its_oxygens_on_Hf": 0.5}, "Gd": {"effective_coordination_number": 4.79, "oxygen_bond_angstrom": 2.216, "share_of_its_oxygens_on_Si": 0.38, "share_of_its_oxygens_on_Hf": 0.5}}, "Si_O_Si_bridges": 42, "oxygens_on_one_Si": 12, "O_O_bonds": 0}, "structure_from_the_learned_potentials": {"cell_angstrom": [10.5, 10.5, 30.0], "elements": "Si O Si Si Si O O O O Si O O Si O O O O O Si O O Si O O Si Si O Si O Si O O O O Si O O Si O Si O O O Si Si O Si Si Si O Si O O O Si O O O O O O O O Si O O O O O Si O O O Hf Hf Hf Hf Hf Hf O Hf O Hf O O O O O Hf Hf O O O O Hf O O O Hf O O O O O Hf O O O O Hf Hf Hf Hf O O O O O O O O Hf O Hf O O O Hf O O O O Hf O O O O Hf O Hf O O Hf O Ba O O O Ba O Ba Ba O O Ba O Ba Gd O O Gd", "tags": "11110110001110111110001100100110001001000111100100111100011001000011011112122121111121212221122221111212121121221211221111211221112211222222122211111111111111111", "positions_angstrom": [[9.492, 0.728, 13.502], [8.955, 1.982, 12.558], [6.112, 9.594, 11.318], [2.192, 7.086, 9.629], [8.864, 7.868, 6.537], [8.408, 0.344, 14.619], [1.274, 5.799, 10.053], [5.533, 2.681, 6.874], [7.373, 4.471, 6.234], [2.384, 2.802, 9.09], [4.536, 0.638, 13.749], [9.454, 4.393, 10.466], [6.734, 4.728, 17.375], [10.433, 10.126, 8.765], [2.956, 9.246, 13.128], [8.749, 1.382, 9.922], [9.381, 8.014, 10.503], [3.006, 1.505, 9.885], [8.032, 7.637, 9.642], [9.747, 3.645, 5.586], [7.304, 3.575, 8.679], [9.928, 2.061, 5.966], [5.389, 4.766, 16.544], [0.421, 1.011, 14.162], [4.35, 5.27, 8.994], [6.373, 3.944, 7.385], [2.448, 8.011, 10.908], [0.784, 9.171, 7.753], [3.167, 4.187, 8.875], [9.627, 8.437, 12.084], [0.601, 7.987, 12.686], [6.188, 0.344, 5.856], [8.029, 0.079, 7.701], [1.421, 7.861, 8.439], [0.578, 4.486, 10.738], [2.064, 2.247, 7.627], [4.922, 0.519, 8.208], [5.528, 3.438, 11.142], [10.311, 8.581, 6.616], [8.949, 4.845, 6.367], [3.718, 6.763, 9.074], [2.746, 6.631, 13.285], [7.004, 0.44, 11.604], [8.454, 4.669, 9.215], [4.525, 0.939, 9.692], [1.906, 10.106, 7.07], [2.13, 1.106, 6.493], [7.96, 1.723, 11.294], [5.07, 1.144, 6.708], [5.334, 5.141, 7.726], [4.483, 9.54, 13.721], [5.612, 8.897, 12.681], [4.75, 10.162, 10.621], [7.715, 6.033, 9.757], [7.746, 10.481, 6.095], [3.649, 1.097, 5.91], [9.071, 6.394, 5.862], [5.183, 4.84, 10.347], [4.794, 3.309, 12.524], [9.815, 1.931, 7.595], [0.899, 1.515, 5.495], [4.719, 9.0, 15.21], [9.45, 4.824, 7.924], [9.256, 0.728, 8.534], [8.181, 7.773, 8.022], [7.981, 8.925, 5.656], [7.897, 4.855, 16.301], [5.366, 2.244, 10.041], [8.751, 1.072, 5.378], [2.24, 7.92, 12.52], [6.854, 8.55, 10.299], [1.118, 3.135, 10.008], [3.714, 5.93, 18.922], [6.997, 9.02, 24.193], [4.037, 9.977, 16.836], [8.747, 6.436, 23.094], [5.245, 1.185, 23.091], [3.365, 4.594, 20.386], [5.245, 6.434, 23.095], [10.018, 5.401, 14.799], [6.923, 4.686, 20.543], [2.578, 3.446, 15.171], [9.888, 5.207, 16.796], [3.586, 3.255, 18.617], [1.744, 10.315, 24.562], [8.582, 6.192, 20.914], [0.0, 5.028, 22.614], [1.738, 6.056, 20.981], [10.496, 9.023, 24.194], [1.745, 6.435, 23.098], [10.493, 10.277, 22.609], [1.821, 9.071, 20.251], [1.438, 5.588, 16.569], [3.494, 10.272, 22.607], [10.496, 3.771, 24.195], [6.997, 2.298, 22.803], [1.744, 2.621, 24.619], [5.413, 6.145, 20.978], [8.734, 7.251, 19.105], [4.294, 8.365, 17.948], [8.694, 0.708, 20.926], [8.747, 7.872, 24.621], [1.613, 3.616, 20.235], [5.245, 10.313, 24.564], [6.846, 10.16, 20.481], [10.497, 7.553, 22.803], [9.689, 3.283, 17.589], [6.87, 3.396, 18.361], [8.744, 10.314, 24.568], [3.377, 10.177, 20.558], [8.747, 1.185, 23.093], [3.496, 9.021, 24.192], [0.169, 10.338, 20.456], [1.746, 7.875, 24.622], [5.018, 8.895, 20.62], [2.136, 9.829, 16.587], [6.998, 10.271, 22.608], [3.495, 7.547, 22.806], [10.284, 0.929, 18.827], [9.83, 8.697, 19.667], [0.8, 4.355, 12.3], [5.122, 1.982, 18.846], [10.496, 2.305, 22.8], [8.721, 2.164, 18.982], [7.091, 8.462, 19.306], [6.997, 7.548, 22.804], [8.743, 5.063, 24.565], [5.278, 7.375, 19.325], [5.276, 0.953, 20.88], [5.042, 1.331, 16.875], [5.246, 2.621, 24.618], [3.492, 5.02, 22.612], [0.144, 4.801, 20.563], [5.266, 3.586, 20.495], [6.994, 5.022, 22.61], [3.495, 2.298, 22.804], [5.244, 5.062, 24.568], [3.495, 3.769, 24.195], [8.748, 2.622, 24.621], [1.743, 1.187, 23.09], [1.802, 0.977, 21.041], [5.246, 7.872, 24.618], [6.996, 3.769, 24.193], [1.746, 5.064, 24.574], [2.508, 1.822, 12.817], [6.844, 5.874, 18.66], [8.743, 3.582, 20.412], [7.17, 3.184, 11.388], [8.224, 5.254, 13.135], [3.753, 0.45, 18.787], [1.687, 7.621, 18.258], [1.13, 1.676, 16.658], [9.645, 10.043, 12.326], [7.04, 0.917, 18.919], [6.241, 2.048, 14.754], [9.232, 7.186, 17.139], [9.845, 8.686, 15.237], [3.338, 4.527, 16.945], [8.592, 7.691, 13.036], [10.221, 5.731, 18.87], [1.568, 5.112, 14.213]]}, "structure_after_r2SCAN": {"cell_angstrom": [10.5, 10.5, 30.0], "elements": "Si O Si Si Si O O O O Si O O Si O O O O O Si O O Si O O Si Si O Si O Si O O O O Si O O Si O Si O O O Si Si O Si Si Si O Si O O O Si O O O O O O O O Si O O O O O Si O O O Hf Hf Hf Hf Hf Hf O Hf O Hf O O O O O Hf Hf O O O O Hf O O O Hf O O O O O Hf O O O O Hf Hf Hf Hf O O O O O O O O Hf O Hf O O O Hf O O O O Hf O O O O Hf O Hf O O Hf O Ba O O O Ba O Ba Ba O O Ba O Ba Gd O O Gd", "tags": "11110110001110111110001100100110001001000111100100111100011001000011011112122121111121212221122221111212121121221211221111211221112211222222122211111111111111111", "positions_angstrom": [[9.346, 0.583, 13.654], [8.849, 1.817, 12.628], [6.054, 9.525, 11.263], [2.19, 7.076, 9.632], [8.864, 7.868, 6.537], [8.215, 0.315, 14.774], [1.254, 5.786, 10.018], [5.533, 2.681, 6.874], [7.373, 4.471, 6.234], [2.384, 2.802, 9.09], [4.523, 0.56, 13.704], [9.453, 4.333, 10.435], [6.663, 4.353, 17.468], [10.433, 10.126, 8.765], [2.976, 9.09, 13.211], [8.766, 1.358, 9.943], [9.303, 7.999, 10.562], [2.974, 1.479, 9.868], [8.01, 7.609, 9.644], [9.747, 3.645, 5.586], [7.304, 3.575, 8.679], [9.928, 2.061, 5.966], [5.304, 4.409, 16.641], [0.303, 0.944, 14.197], [4.35, 5.27, 8.994], [6.373, 3.944, 7.385], [2.468, 7.926, 10.963], [0.784, 9.171, 7.753], [3.167, 4.187, 8.875], [9.549, 8.228, 12.203], [0.569, 7.87, 12.644], [6.188, 0.344, 5.856], [8.029, 0.079, 7.701], [1.421, 7.861, 8.439], [0.58, 4.482, 10.722], [2.064, 2.247, 7.627], [4.922, 0.519, 8.208], [5.489, 3.403, 11.139], [10.311, 8.581, 6.616], [8.949, 4.845, 6.367], [3.718, 6.763, 9.074], [2.676, 6.484, 13.339], [6.946, 0.362, 11.524], [8.451, 4.66, 9.203], [4.487, 0.91, 9.691], [1.906, 10.106, 7.07], [2.13, 1.106, 6.493], [7.922, 1.636, 11.303], [5.07, 1.144, 6.708], [5.334, 5.141, 7.726], [4.501, 9.471, 13.715], [5.631, 8.823, 12.663], [4.681, 10.113, 10.607], [7.707, 6.005, 9.751], [7.746, 10.481, 6.095], [3.649, 1.097, 5.91], [9.071, 6.394, 5.862], [5.166, 4.809, 10.353], [4.732, 3.228, 12.508], [9.815, 1.931, 7.595], [0.899, 1.515, 5.495], [4.919, 8.921, 15.175], [9.45, 4.824, 7.924], [9.256, 0.728, 8.534], [8.181, 7.773, 8.022], [7.981, 8.925, 5.656], [7.785, 4.488, 16.355], [5.328, 2.219, 10.025], [8.751, 1.072, 5.378], [2.199, 7.79, 12.576], [6.773, 8.493, 10.23], [1.126, 3.126, 10.018], [3.578, 5.564, 19.022], [6.891, 8.472, 24.247], [4.126, 9.7, 16.926], [8.641, 5.888, 23.148], [5.139, 0.636, 23.145], [3.234, 4.183, 20.473], [5.139, 5.885, 23.149], [9.98, 4.774, 14.87], [6.825, 4.259, 20.623], [2.676, 3.168, 15.157], [9.768, 4.835, 16.856], [3.474, 2.831, 18.75], [1.638, 9.767, 24.616], [8.499, 5.723, 20.971], [-0.106, 4.479, 22.669], [1.646, 5.578, 21.067], [10.39, 8.475, 24.248], [1.639, 5.886, 23.152], [10.386, 9.728, 22.664], [1.745, 8.694, 20.1], [1.331, 5.246, 16.647], [3.388, 9.724, 22.661], [10.39, 3.222, 24.25], [6.891, 1.749, 22.858], [1.637, 2.073, 24.673], [5.324, 5.682, 21.03], [8.629, 6.805, 19.165], [4.411, 7.939, 17.826], [8.592, 0.218, 21.009], [8.641, 7.324, 24.675], [1.498, 3.186, 20.338], [5.139, 9.765, 24.618], [6.758, 9.716, 20.546], [10.391, 7.005, 22.857], [9.574, 2.919, 17.679], [6.792, 2.99, 18.406], [8.638, 9.765, 24.622], [3.281, 9.753, 20.617], [8.641, 0.637, 23.147], [3.39, 8.472, 24.246], [0.054, 9.884, 20.502], [1.64, 7.326, 24.676], [4.85, 8.427, 20.636], [2.27, 9.642, 16.62], [6.892, 9.722, 22.662], [3.389, 6.998, 22.86], [10.155, 0.488, 18.863], [9.71, 8.231, 19.8], [0.706, 4.353, 12.3], [5.061, 1.608, 18.973], [10.389, 1.756, 22.855], [8.631, 1.756, 19.016], [6.997, 8.026, 19.394], [6.891, 6.999, 22.858], [8.637, 4.514, 24.619], [5.151, 6.949, 19.363], [5.193, 0.487, 20.979], [5.029, 1.07, 16.947], [5.14, 2.073, 24.672], [3.386, 4.472, 22.666], [0.033, 4.39, 20.614], [5.197, 3.137, 20.54], [6.887, 4.473, 22.664], [3.389, 1.75, 22.858], [5.138, 4.514, 24.622], [3.388, 3.221, 24.249], [8.641, 2.073, 24.675], [1.637, 0.638, 23.144], [1.689, 0.493, 21.11], [5.14, 7.324, 24.672], [6.89, 3.22, 24.247], [1.64, 4.516, 24.628], [2.433, 1.675, 12.818], [6.754, 5.471, 18.74], [8.659, 3.135, 20.45], [7.133, 3.102, 11.37], [8.522, 4.75, 12.977], [3.828, 0.003, 18.861], [1.526, 7.424, 18.031], [1.009, 1.338, 16.647], [9.364, 9.804, 12.581], [6.952, 0.508, 19.009], [5.999, 2.15, 14.839], [9.064, 6.795, 17.18], [7.847, 8.343, 15.286], [3.237, 4.207, 17.097], [8.518, 7.304, 13.016], [10.148, 5.348, 18.92], [1.577, 4.888, 14.317]]}, "run_times": ["melt and quench of 2 cells with the learned potential PET-MAD, 64 runs (161 atoms): 1,948 to 7,378 s each on 4 vCPUs (AMD EPYC, Intel Xeon).", "r²SCAN relaxation in VASP, 126 runs (161 atoms): 1,208 to 7,001 s each on 16 vCPUs (AMD EPYC, Intel Xeon).", "HSE06 single point in VASP, 4 runs (161 atoms): 1,937 to 2,268 s each on 16 vCPUs (AMD EPYC)."]}